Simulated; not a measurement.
{"formula": "C9H14N2O4Pt", "space_group": "P-1", "property": "relaxed structure and formation energy", "method": {"name": "r²SCAN+rVV10", "program": "dft", "known_error": "On molecular and organic crystals with hydrogen in our tests, none with a Hubbard U, it put 14 formation energies 0.1 eV per atom below their measured enthalpies, and made volumes 5% too small, on average. Its competing phases and elements may have used any of our builds. Put on one zero, their energies agreed within 0.13 meV per atom in nine of ten, but about one magnetic run in fifty ended in another state."}, "notes": ["The values with spin–orbit coupling rest on a further run, with no atom moved. All the others leave it out.", "The hull is built from a list of measured and predicted phases of these elements, in the same method. Most of those were relaxed by a learned potential and then loosely by DFT, which in a few left the potential's cell as it was.", "In our tests the cohesive energies of 22 transition metals missed by 0.4 eV per atom on average, and a compound carries its elements' errors in proportion.", "The formation energy leaves out zero-point energy, which matters with so much hydrogen, and in our tests those of compounds rich in N–H bonds lay 0.06 to 0.19 eV per atom below their measured enthalpies.", "The cohesive energy is relative to free atoms, and not to free molecules.", "An organic compound can lie far above the hull and still keep, since its bonds change only over high barriers.", "The groups are judged by their atoms' distances, and leave out bonds to metals.", "A label such as N1 counts that element's sites, in the structure's order.", "The formation energy is relative to N₂ molecules, H₂ molecules, fcc Pt, graphite and O₂ molecules.", "Our list of phases has no other structure of this formula, so none was compared.", "In a crystal of molecules, the gap in r²SCAN+rVV10 was typically 35 to 45% narrower than by G₀W₀ in our tests.", "With spin–orbit coupling a gap in r²SCAN+rVV10 is usually too narrow, so it needn't be nearer the real one than the gap without."], "values": {"formation_energy_eV_per_atom": -0.369, "energy_above_hull_meV_per_atom": 160, "cohesive_energy_eV_per_atom": 4.68, "band_gap_eV": 3.36, "gap_is_direct": false, "least_direct_gap_eV": 3.38, "density_g_per_cm3": 2.73, "volume_Å3_per_atom": 8.3, "magnetic_order": "none", "formation_energy_with_spin_orbit_eV_per_atom": -0.366, "band_gap_with_spin_orbit_eV": 3.14, "least_direct_gap_with_spin_orbit_eV": 3.16, "covalent_groups_of_non_metals_per_formula_unit": {"C7H14N2": 1, "C2O4": 1}, "dimensions_of_bonding": 0, "is_polar": false, "nearest_neighbours_Å": {"N–H": 1.03, "H–C": 1.09, "C–O": 1.22, "N–Pt": 2.03}, "neighbours": {"N1 and N2": "1 H at 1.03 Å, 2 C at 1.49 Å (C–N–C 111 to 112°) and 1 Pt at 2.03 Å", "H1": "1 N at 1.03 Å, facing 1 O at 1.93 Å (N–H···O 161°)", "H2, H3, H4, H5, H6, H7, H8, H9, H10, H11, H13 and H14": "1 C at 1.09 to 1.10 Å", "H12": "1 N at 1.03 Å, facing 1 O at 2.01 Å (N–H···O 138°)", "Pt": "2 N at 2.03 Å and 2 O at 2.03 and 2.04 Å [PtN₂O₂ square, angles 82 to 97°]", "C1 and C7": "1 H at 1.09 Å and 3 C at 1.52 to 1.53 Å", "C2, C4, C5 and C9": "2 H at 1.09 to 1.10 Å (108 to 110° apart), 1 N at 1.49 Å and 1 C at 1.52 to 1.53 Å (N–C–C 111°)", "C3": "2 H at 1.09 Å (108° apart) and 2 C at 1.52 and 1.53 Å (C–C–C 107°)", "C6 and C8": "2 O at 1.22 to 1.30 Å (124° apart) and 1 C at 1.55 Å", "O1 and O3": "1 C at 1.29 to 1.30 Å and 1 Pt at 2.03 to 2.04 Å (C–O–Pt 113°)", "O2 and O4": "1 C at 1.22 to 1.23 Å"}, "lowest_mixture_of_other_formulas": [{"formula": "NH3·H2O", "space_group": "Pbca", "share_of_atoms": 0.467, "formation_energy_eV_per_atom": -0.675}, {"formula": "C", "share_of_atoms": 0.3}, {"formula": "H2O", "space_group": "R-3", "share_of_atoms": 0.2, "formation_energy_eV_per_atom": -1.067, "structure_is_from": "the Materials Project"}, {"formula": "Pt", "share_of_atoms": 0.033}], "energy_above_that_mixture_meV_per_atom": 160}, "structure": {"cell": {"a": 7.072, "b": 7.532, "c": 10.019, "alpha": 94.56, "beta": 106.55, "gamma": 100.56}, "sites": [["N", "2i", 0.0837, 0.3444, 0.1893], ["N", "2i", 0.34, 0.1046, 0.2312], ["H", "2i", 0.0082, 0.4353, 0.1374], ["H", "2i", 0.0299, 0.2215, 0.4832], ["H", "2i", 0.0882, 0.8934, 0.1302], ["H", "2i", 0.1059, 0.0506, 0.7051], ["H", "2i", 0.1088, 0.5002, 0.38], ["H", "2i", 0.1565, 0.8789, 0.9102], ["H", "2i", 0.181, 0.755, 0.7604], ["H", "2i", 0.1936, 0.0676, 0.5086], ["H", "2i", 0.2173, 0.8706, 0.3054], ["H", "2i", 0.3228, 0.5488, 0.3172], ["H", "2i", 0.3822, 0.3824, 0.5295], ["H", "2i", 0.4349, 0.0283, 0.2066], ["H", "2i", 0.4297, 0.6821, 0.6414], ["H", "2i", 0.5075, 0.1278, 0.4455], ["Pt", "2i", 0.2642, 0.2661, 0.0811], ["C", "2i", 0.0174, 0.0575, 0.2907], ["C", "2i", 0.0752, 0.8117, 0.8032], ["C", "2i", 0.1303, 0.1597, 0.4379], ["C", "2i", 0.1617, 0.9675, 0.2361], ["C", "2i", 0.2084, 0.4402, 0.3323], ["C", "2i", 0.2742, 0.3934, 0.8259], ["C", "2i", 0.3003, 0.3076, 0.4251], ["C", "2i", 0.4178, 0.2581, 0.8525], ["C", "2i", 0.446, 0.2176, 0.371], ["O", "2i", 0.1934, 0.4226, 0.9251], ["O", "2i", 0.2378, 0.4601, 0.7167], ["O", "2i", 0.4431, 0.1925, 0.9696], ["O", "2i", 0.4934, 0.2147, 0.7618]], "relaxed_in": "r²SCAN+rVV10", "before_relaxation": {"source": "a measured one from the Crystallography Open Database", "space_group": "P-1", "cell": {"a": 7.024, "b": 7.862, "c": 10.085, "alpha": 94.5, "beta": 105.47, "gamma": 99.27}, "sites": [["N", "2i", 0.084, 0.3454, 0.1854], ["N", "2i", 0.3348, 0.1062, 0.223], ["H", "2i", 0.0218, 0.4254, 0.1395], ["H", "2i", 0.0354, 0.2227, 0.4723], ["H", "2i", 0.0849, 0.9185, 0.1407], ["H", "2i", 0.0975, 0.0159, 0.703], ["H", "2i", 0.1258, 0.4927, 0.3711], ["H", "2i", 0.1489, 0.859, 0.8954], ["H", "2i", 0.1724, 0.7504, 0.7652], ["H", "2i", 0.1788, 0.0863, 0.494], ["H", "2i", 0.2013, 0.8955, 0.2923], ["H", "2i", 0.3171, 0.5219, 0.3171], ["H", "2i", 0.3702, 0.3659, 0.5091], ["H", "2i", 0.422, 0.0436, 0.1997], ["H", "2i", 0.4485, 0.7021, 0.6471], ["H", "2i", 0.4973, 0.1367, 0.4275], ["Pt", "2i", 0.2605, 0.2626, 0.0748], ["C", "2i", 0.013, 0.0723, 0.2887], ["C", "2i", 0.077, 0.7988, 0.8036], ["C", "2i", 0.1253, 0.1673, 0.433], ["C", "2i", 0.1561, 0.9802, 0.2322], ["C", "2i", 0.2089, 0.4346, 0.3268], ["C", "2i", 0.2762, 0.3877, 0.824], ["C", "2i", 0.2966, 0.3039, 0.417], ["C", "2i", 0.4164, 0.2518, 0.8469], ["C", "2i", 0.4414, 0.2122, 0.362], ["O", "2i", 0.192, 0.4152, 0.9225], ["O", "2i", 0.2489, 0.4575, 0.7187], ["O", "2i", 0.4358, 0.1836, 0.961], ["O", "2i", 0.4951, 0.2118, 0.7567]]}}, "measured": ["Measured at 200 K: a = 7.024 Å, b = 7.862 Å, c = 10.085 Å, α = 94.50°, β = 105.47° and γ = 99.27° (Cui et al., Inorganic chemistry, 2014; COD 4337865). The relaxed volume is 5.2% smaller. In the measured cell, the relaxed fractional coordinates put every atom but H within 0.13 Å of its measured place, and every H within 0.27 Å. A measured place of H is often rough, above all where it was found with X-rays, which hardly see H and put it too near the atom that it is bonded to."], "notes_on_the_results": {"notes": ["DFT reaches this structure both by itself and after a learned potential has taken the relaxation's first steps. No distortion of lower symmetry was looked for, except any that an order of spins or orbitals brings, so the crystal may be unstable against one.", "Its volume ends 5% smaller than in the measured structure from which it began. The calculation leaves out thermal and zero-point expansion.", "The strongest bonds, judged by their lengths, form separate PtC₉O₄N₂H₁₄ groups, and the shortest contact between those is H–O at 1.93 Å. Between atoms other than H it is N–O at 2.86 Å.", "No moments survive from a start with parallel spins.", "The band gap is indirect, from the zone-boundary point k = (0, 0, 0.5) to a point near k = (0.19, 0.33, 0.17). The least direct gap lies at a point near k = (0.22, 0.23, −0.58). Here k is in the reciprocal axes of the conventional cell."]}, "run_times": {"relaxation_and_ground_state": ["The learned potential PET-MAD, first guess at the structure, which DFT may not use (60 atoms): 42 s on 4 vCPUs (AMD EPYC).", "r²SCAN+rVV10 single point, 3 runs (60 atoms): from 9 s to 16 s (both of those: 24 k-points, spin-polarised) on 16 vCPUs, summing to 38 s.", "r²SCAN+rVV10 relaxation, 5 runs (60 atoms): from 13 s (24 k-points, 2 steps) to 31 s (24 k-points, 13 steps) on 16 vCPUs (Intel Xeon), summing to 1.8 min.", "r²SCAN+rVV10 single point with band energies, 3 runs (60 atoms, 24 k-points): from 15 s (bands at 92 k-points) to 25 s (bands at 62 k-points) on 16 vCPUs, summing to 61 s.", "r²SCAN+rVV10+SOC single point with band energies, 2 runs (60 atoms, 18 k-points): 13 s (bands at 14 k-points) and 29 s (with a search for the band edges over many further k-points) on 16 vCPUs (AMD EPYC).", "Together these used 69 vCPU-minutes."]}}